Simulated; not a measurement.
{"material": "amorphous SiO₂/largely crystalline HfO₂ with an oxide layer of La, at 10.9×10¹⁴ cations/cm²", "family": "thinner and thicker dipole layers between amorphous silica and largely crystalline hafnia", "design": {"dopant": "La", "codopant": null, "share": 50, "cations": 12}, "added_cations_1e14_per_cm2": {"La": 10.88}, "method": "Learned potentials made this structure. NEP89 quenched the two films, and PET-MAD relaxed them, and then, with every mass set to 25 u, melted the middle of the stack at 5000 K, held it at 3200 K for 4.5 ps, cooled it to 1400 K in 9 ps and then to 100 K, and relaxed it. r²SCAN at 500 eV (PAW, Γ point, dipole correction) then relaxed it for up to 12 steps, towards 0.12 eV/Å. Atoms tagged 0 stayed where the potentials put them, and those tagged 2 moved as one body. The undoped stacks' and crystalline oxides' values were calculated beforehand in the DFT code, with the same PAW files. A threshold shift is the vacuum step of a blank, which is the same stack with a layer of HfO₂, less this stack's. The blank's layer has as many cations as this one. What HSE06 adds to the blank is taken from a blank with eight. No cell was tested for whether bonds still join the silica to the hafnia.", "check_against_measurements": "At this dose the method failed its check. With La, Al and Y, mean shifts from the blank were 0.37 V off, where predicting no shift gives 0.29, though the three came out in the measured order. From the stack with no layer, which wasn't the check's zero, they were 0.20 V off. The measured values were interpolated or scaled from other doses, and the other elements and quantities are unchecked at this one. Measured with La alone, in other stacks: −55 mV for each 10¹⁴/cm² (Suarez-Segovia et al., IEEE Electron Device Letters), and −0.35 V from a cap of unknown dose (Sato et al., VLSI Symposium 2008).", "limits": "There is no silicon channel, gate metal or fixed charge, and the layer was put at the interface by hand. The potentials have no explicit long-range electrostatics. PET-MAD's energies favour large dipoles more than r²SCAN's do, so it probably exaggerates differences between layers. The slab's free faces can set its gap. The melt's height is fixed by an assumed volume for each oxide, which the added thickness mostly repeats.", "note": "This is one small glass. Its step scatters from glass to glass by 0.6 to 1.2 V, depending on the layer, so only the mean of many is a prediction. A state's shares are as the DFT code divides it among the atoms, and another division would give other shares.", "zero_of_the_shifts": "The blank only adds HfO₂ to HfO₂, which should shift nothing, yet its vacuum step lies 0.41 ± 0.05 V from that of the stack with no layer, for an unknown cause. So the zero of these shifts is unsure by about that much, and those from the blank were mostly more negative than the measured ones.", "threshold_shift_of_all_cells_V": {"mean": -0.911, "standard_error": 0.063, "cells": 128, "mean_from_the_stack_with_no_layer": -0.501}, "r2SCAN": {"vacuum_step_hafnia_less_silica_eV": -0.998, "slab_gap_eV": 4.07, "highest_filled_state_shares": {"O": 0.95, "Si": 0.0, "Hf": 0.05, "La": 0.0}, "lowest_empty_state_shares": {"O": 0.34, "Si": 0.0, "Hf": 0.37, "La": 0.29}, "threshold_shift_V": -0.947, "largest_force_left_eV_per_angstrom": 0.107, "dopants": {"La": {"effective_coordination_number": 5.83, "oxygen_bond_angstrom": 2.459, "share_of_its_oxygens_on_Si": 0.43, "share_of_its_oxygens_on_Hf": 0.57}}, "Si_O_Si_bridges": 40, "oxygens_on_one_Si": 16, "O_O_bonds": 0}, "structure_from_the_learned_potentials": {"cell_angstrom": [10.5, 10.5, 31.0], "elements": "O O O O O Si Si O O O O O O O Si O O Si O O O Si Si Si Si O O Si O O O Si O Si O O O O O O O Si O O O Si O Si O O Si Si O O Si O Si O O Si Si O O O Si O Si O O Si O Si Hf Hf Hf Hf Hf O O O O Hf O O Hf O Hf Hf Hf O O O O Hf O Hf O O O O O O O O O O O O O O O Hf Hf O Hf O Hf O O O Hf O Hf O O O O Hf O Hf O Hf Hf Hf O O O O O O O O O Hf O La O La La O O O La La O La La O O O O O O O La O La O O O La O La La", "tags": "111011110011111000011110100010110000011011011000010000010010110001100001212121212122212122111222111222212211211212212212111122111111212212212211111111111111111111111111111111", "positions_angstrom": [[9.786, 7.195, 17.202], [2.612, 7.724, 10.643], [2.076, 4.709, 10.124], [6.349, 4.383, 5.805], [6.918, 9.207, 8.969], [9.51, 7.576, 15.648], [6.49, 2.006, 14.177], [7.257, 8.546, 11.461], [3.03, 7.819, 6.158], [0.044, 4.913, 8.536], [10.274, 0.342, 9.977], [5.131, 4.607, 11.661], [7.695, 0.504, 10.697], [5.999, 2.459, 12.662], [6.182, 7.167, 14.833], [4.617, 9.996, 6.326], [5.6, 1.878, 5.812], [1.66, 4.864, 8.592], [2.139, 3.711, 7.56], [10.403, 6.506, 14.793], [7.863, 7.472, 15.262], [6.307, 3.549, 11.483], [2.503, 8.882, 9.517], [7.954, 4.515, 6.07], [8.892, 8.278, 11.508], [3.749, 8.804, 8.507], [10.024, 2.492, 7.491], [2.183, 3.877, 5.939], [6.429, 2.939, 10.001], [4.959, 3.397, 7.885], [9.416, 9.718, 12.222], [9.313, 3.354, 11.52], [3.728, 3.622, 5.509], [8.817, 10.15, 6.206], [9.662, 0.844, 5.474], [1.021, 2.878, 5.344], [1.15, 9.013, 8.504], [7.84, 4.026, 11.855], [6.29, 6.768, 9.591], [2.187, 6.271, 7.997], [5.228, 2.445, 15.101], [3.862, 0.574, 11.015], [5.723, 0.973, 8.284], [9.532, 8.393, 9.99], [2.621, 10.288, 10.34], [6.803, 7.678, 8.357], [1.872, 5.429, 5.53], [10.202, 9.527, 8.988], [5.679, 7.827, 7.188], [7.873, 2.763, 14.564], [5.149, 3.364, 6.257], [10.038, 2.383, 5.864], [9.385, 9.998, 7.707], [8.171, 4.303, 7.685], [5.798, 0.552, 6.702], [4.103, 1.906, 10.087], [9.48, 3.697, 8.433], [8.848, 3.365, 5.324], [9.457, 1.809, 12.114], [4.233, 8.568, 6.993], [6.697, 9.752, 10.449], [9.315, 3.14, 9.932], [7.244, 10.468, 6.323], [8.555, 5.945, 5.553], [9.135, 7.288, 6.272], [3.63, 0.989, 12.534], [5.269, 2.329, 9.046], [8.223, 7.359, 7.631], [0.26, 7.228, 6.45], [1.817, 6.752, 6.486], [8.934, 8.699, 5.471], [9.237, 0.499, 11.189], [0.981, 1.469, 25.24], [7.813, 3.246, 19.829], [3.575, 3.219, 24.155], [9.885, 8.533, 21.176], [8.824, 6.719, 24.132], [0.806, 2.66, 20.771], [2.459, 4.968, 23.86], [6.423, 4.713, 19.145], [7.704, 4.97, 23.847], [0.287, 1.725, 18.906], [4.946, 3.223, 25.629], [7.388, 10.213, 25.665], [6.24, 1.467, 25.251], [9.582, 3.21, 18.289], [3.576, 6.721, 24.152], [1.598, 2.508, 16.278], [8.822, 10.219, 24.131], [2.132, 3.217, 25.676], [6.032, 10.377, 20.659], [1.077, 7.927, 20.297], [2.799, 5.675, 13.302], [6.241, 4.969, 25.249], [10.19, 3.219, 25.607], [0.985, 4.966, 25.242], [4.059, 8.35, 19.644], [9.072, 3.203, 21.993], [5.42, 8.292, 13.954], [4.985, 1.475, 23.67], [4.986, 8.469, 23.668], [7.389, 6.719, 25.663], [2.131, 6.719, 25.669], [3.855, 10.301, 22.058], [7.705, 8.468, 23.844], [10.233, 1.472, 23.65], [6.463, 7.298, 21.124], [8.502, 0.81, 16.718], [10.233, 8.473, 23.652], [0.912, 0.718, 17.326], [3.659, 3.143, 22.009], [6.242, 8.466, 25.247], [9.936, 1.314, 21.601], [7.389, 3.22, 25.665], [0.984, 8.47, 25.24], [8.846, 4.98, 20.078], [3.574, 10.222, 24.152], [4.945, 10.222, 25.624], [2.785, 4.109, 15.85], [2.13, 10.22, 25.673], [2.708, 6.782, 20.046], [4.189, 2.19, 19.667], [4.962, 1.453, 21.421], [8.972, 10.133, 22.057], [10.192, 6.72, 25.606], [4.945, 6.721, 25.628], [3.783, 5.006, 19.593], [5.072, 8.667, 21.398], [6.924, 2.441, 18.093], [8.462, 2.93, 16.686], [5.267, 6.819, 16.164], [10.17, 4.928, 21.528], [8.822, 3.22, 24.132], [2.65, 3.457, 20.29], [2.457, 1.471, 23.857], [10.233, 4.967, 23.654], [3.775, 6.888, 21.855], [2.46, 8.473, 23.859], [4.983, 4.974, 23.669], [6.797, 0.437, 14.224], [10.189, 10.225, 25.606], [7.704, 1.468, 23.854], [0.449, 0.104, 20.24], [4.471, 8.285, 17.553], [10.111, 9.058, 15.515], [2.354, 6.431, 15.48], [9.334, 6.96, 12.225], [4.944, 3.638, 17.793], [3.581, 3.31, 13.524], [5.183, 10.04, 10.922], [2.548, 7.107, 17.999], [10.324, 4.245, 12.34], [4.277, 10.308, 14.809], [5.165, 6.897, 11.627], [6.372, 5.937, 13.777], [7.859, 6.519, 18.436], [5.626, 5.246, 21.4], [6.469, 2.844, 21.244], [1.489, 5.204, 20.779], [4.995, 10.14, 17.107], [2.499, 1.536, 14.89], [8.796, 1.436, 19.914], [10.278, 2.805, 15.58], [9.032, 8.636, 19.43], [7.11, 10.378, 18.472], [6.401, 8.193, 18.183], [1.212, 6.11, 11.679], [1.925, 2.914, 18.359], [7.893, 4.807, 16.432], [3.092, 8.607, 15.938], [8.568, 5.138, 14.056], [9.364, 6.734, 21.964], [9.246, 0.49, 14.654], [0.712, 8.892, 18.032]]}, "structure_after_r2SCAN": {"cell_angstrom": [10.5, 10.5, 31.0], "elements": "O O O O O Si Si O O O O O O O Si O O Si O O O Si Si Si Si O O Si O O O Si O Si O O O O O O O Si O O O Si O Si O O Si Si O O Si O Si O O Si Si O O O Si O Si O O Si O Si Hf Hf Hf Hf Hf O O O O Hf O O Hf O Hf Hf Hf O O O O Hf O Hf O O O O O O O O O O O O O O O Hf Hf O Hf O Hf O O O Hf O Hf O O O O Hf O Hf O Hf Hf Hf O O O O O O O O O Hf O La O La La O O O La La O La La O O O O O O O La O La O O O La O La La", "tags": "111011110011111000011110100010110000011011011000010000010010110001100001212121212122212122111222111222212211211212212212111122111111212212212211111111111111111111111111111111", "positions_angstrom": [[9.63, 7.491, 17.017], [2.614, 7.79, 10.634], [2.076, 4.728, 10.123], [6.349, 4.383, 5.805], [6.907, 9.219, 8.938], [9.422, 7.836, 15.455], [6.476, 2.174, 14.172], [7.206, 8.604, 11.423], [3.03, 7.819, 6.158], [0.044, 4.913, 8.536], [10.274, 0.345, 9.975], [5.16, 4.611, 11.626], [7.696, 0.538, 10.647], [6.059, 2.42, 12.594], [6.116, 7.417, 14.674], [4.617, 9.996, 6.326], [5.6, 1.878, 5.812], [1.66, 4.864, 8.592], [2.139, 3.711, 7.56], [10.346, 6.768, 14.632], [7.794, 7.767, 15.034], [6.331, 3.549, 11.446], [2.497, 8.928, 9.497], [7.954, 4.515, 6.07], [8.828, 8.333, 11.473], [3.749, 8.804, 8.507], [10.024, 2.492, 7.491], [2.183, 3.877, 5.939], [6.453, 2.928, 9.97], [4.959, 3.397, 7.885], [9.383, 9.743, 12.204], [9.32, 3.376, 11.506], [3.728, 3.622, 5.509], [8.817, 10.15, 6.206], [9.662, 0.844, 5.474], [1.021, 2.878, 5.344], [1.15, 9.013, 8.504], [7.851, 4.069, 11.803], [6.289, 6.775, 9.581], [2.187, 6.271, 7.997], [5.178, 2.694, 14.987], [3.836, 0.645, 10.931], [5.723, 0.973, 8.284], [9.521, 8.398, 9.974], [2.598, 10.35, 10.273], [6.803, 7.678, 8.357], [1.872, 5.429, 5.53], [10.202, 9.527, 8.988], [5.679, 7.827, 7.188], [7.835, 2.994, 14.516], [5.149, 3.364, 6.257], [10.038, 2.383, 5.864], [9.385, 9.998, 7.707], [8.171, 4.303, 7.685], [5.798, 0.552, 6.702], [4.064, 1.976, 10.015], [9.48, 3.697, 8.433], [8.848, 3.365, 5.324], [9.44, 1.835, 12.113], [4.233, 8.568, 6.993], [6.672, 9.806, 10.4], [9.33, 3.127, 9.924], [7.244, 10.468, 6.323], [8.555, 5.945, 5.553], [9.135, 7.288, 6.272], [3.59, 1.105, 12.425], [5.282, 2.338, 9.03], [8.223, 7.359, 7.631], [0.26, 7.228, 6.45], [1.817, 6.752, 6.486], [8.934, 8.699, 5.471], [9.224, 0.522, 11.174], [0.715, 1.963, 24.952], [7.583, 3.714, 19.61], [3.31, 3.714, 23.867], [9.584, 9.016, 20.86], [8.558, 7.213, 23.844], [0.662, 2.809, 20.397], [2.193, 5.462, 23.571], [6.171, 5.079, 18.836], [7.438, 5.464, 23.559], [-0.054, 1.98, 18.494], [4.68, 3.718, 25.34], [7.123, 10.708, 25.377], [5.975, 1.962, 24.963], [9.38, 3.714, 18.218], [3.311, 7.215, 23.864], [1.555, 2.808, 16.061], [8.556, 10.713, 23.843], [1.867, 3.711, 25.388], [5.763, 10.809, 20.42], [0.757, 8.242, 20.049], [2.783, 5.867, 13.116], [5.975, 5.463, 24.96], [9.925, 3.713, 25.319], [0.719, 5.461, 24.954], [3.742, 8.758, 19.394], [8.894, 3.696, 21.668], [5.351, 8.505, 13.756], [4.72, 1.97, 23.382], [4.72, 8.964, 23.38], [7.124, 7.213, 25.375], [1.866, 7.214, 25.381], [3.568, 10.782, 21.776], [7.439, 8.963, 23.556], [9.967, 1.967, 23.362], [6.128, 7.728, 20.905], [8.864, 1.242, 16.995], [9.968, 8.967, 23.364], [0.97, 1.015, 17.014], [3.391, 3.601, 21.702], [5.976, 8.961, 24.959], [9.709, 1.786, 21.299], [7.123, 3.714, 25.377], [0.719, 8.964, 24.951], [8.483, 5.52, 19.864], [3.308, 10.716, 23.863], [4.679, 10.716, 25.335], [2.856, 4.376, 15.687], [1.864, 10.714, 25.384], [2.416, 7.152, 19.787], [3.959, 2.596, 19.372], [4.7, 1.913, 21.158], [8.737, 10.609, 21.782], [9.926, 7.214, 25.318], [4.679, 7.215, 25.34], [3.496, 5.416, 19.295], [4.762, 9.106, 21.14], [6.777, 2.803, 17.794], [8.36, 3.368, 16.582], [5.257, 7.119, 16.046], [9.862, 5.491, 21.252], [8.556, 3.714, 23.844], [2.357, 3.824, 19.955], [2.192, 1.966, 23.569], [9.967, 5.462, 23.366], [3.449, 7.34, 21.59], [2.194, 8.967, 23.57], [4.718, 5.468, 23.381], [6.864, 0.643, 14.439], [9.923, 10.719, 25.317], [7.439, 1.963, 23.566], [0.081, 0.38, 19.825], [4.272, 8.663, 17.358], [10.042, 9.319, 15.33], [2.26, 6.674, 15.326], [9.248, 6.981, 12.138], [4.715, 3.924, 17.486], [3.554, 3.516, 13.338], [5.158, 10.125, 10.844], [2.296, 7.509, 17.738], [10.338, 4.288, 12.296], [4.176, 10.534, 14.596], [5.069, 6.95, 11.586], [6.288, 6.138, 13.666], [7.579, 6.916, 18.104], [5.296, 5.66, 21.087], [6.217, 3.3, 21.011], [1.173, 5.534, 20.462], [4.72, 10.516, 16.919], [2.411, 1.838, 14.623], [8.493, 1.869, 19.714], [10.218, 3.183, 15.481], [8.694, 9.0, 19.14], [6.932, 10.77, 18.35], [6.153, 8.634, 18.027], [1.125, 6.213, 11.568], [1.652, 3.279, 18.061], [7.842, 5.198, 16.208], [3.046, 8.809, 15.611], [8.512, 5.37, 13.891], [9.057, 7.25, 21.721], [9.327, 0.844, 14.704], [0.489, 9.257, 17.815]]}, "run_times": ["melt and quench of 2 cells with the learned potential PET-MAD, 64 runs (174 atoms): 2,395 to 6,739 s each on 4 vCPUs (AMD EPYC, Intel Xeon).", "r²SCAN relaxation, 128 runs (174 atoms): 139 to 1,175 s each on 16 vCPUs (AMD EPYC, Intel Xeon).", "HSE06 single point, 4 runs (174 atoms): 492 to 1,382 s each on 16 vCPUs (AMD EPYC, Intel Xeon)."]}